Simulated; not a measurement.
{"formula": "CoB", "space_group": "Pnma", "property": "relaxed structure and ground state", "method": {"name": "r²SCAN", "program": "dft", "in_general": "The crystal is relaxed with density functional theory in a plane-wave PAW code, using r²SCAN, a meta-GGA functional, with spin. DFT starts from a learned potential's guess (PET-MAD or PET-OMat) where that lies near the starting structure, and from the starting structure too where the guess goes far. A few collinear magnetic orders are tried wherever a moment survives, and the relaxation keeps the starting symmetry unless such an order lowers it. All this is at 0 K, for perfectly ordered crystals, without zero-point energy, spin–orbit coupling, a Hubbard U or long-range dispersion forces.", "caveats": ["r²SCAN puts the magnetic metals Cr, Fe and Co too low in energy beside many of their compounds, so one that has been made can seem unstable, most of all where that element is among its competing phases. In our tests, the formation energies of CoSb, Co₂P, Zr₂Co, HfCo₂, FeGe, FeSi and Cr₃Si lay about 0.1 to 0.2 eV per atom above measured ones, but those of Pt's alloys with Cr or Fe (CrPt₃, FePt, FePt₃ and Fe₃Pt) lay about as far below."]}, "notes": ["r²SCAN puts the magnetic metals Cr, Fe and Co too low in energy beside many of their compounds, so one that has been made can seem unstable, most of all where that element is among its competing phases. In our tests, the formation energies of CoSb, Co₂P, Zr₂Co, HfCo₂, FeGe, FeSi and Cr₃Si lay about 0.1 to 0.2 eV per atom above measured ones, but those of Pt's alloys with Cr or Fe (CrPt₃, FePt, FePt₃ and Fe₃Pt) lay about as far below."], "structure": {"cell": {"a": 5.114, "b": 3.044, "c": 3.881}, "sites": [["Co", "4c", 0.1771, 0.25, 0.1275], ["B", "4c", 0.0323, 0.25, 0.6251]], "relaxed_in": "r²SCAN", "starting_structure": "a measured one from the Crystallography Open Database", "before_relaxation": {"space_group": "Pnma", "cell": {"a": 5.243, "b": 3.037, "c": 3.948}, "sites": [["Co", "4c", 0.18, 0.25, 0.125], ["B", "4c", 0.037, 0.25, 0.64]]}}, "values": {"volume_Å3_per_atom": 7.55, "density_g_per_cm3": 7.67, "formation_energy_eV_per_atom": -0.287, "cohesive_energy_eV_per_atom": 5.75, "band_gap_eV": 0.0, "magnetic_order": "none"}, "measured": ["Measured at an unlisted temperature: a = 5.243 Å, b = 3.037 Å and c = 3.948 Å (Wyckoff, Crystal Structures, volume 1, 1963; COD 9008945). The relaxed volume is 3.9% smaller. In the measured cell, the relaxed fractional coordinates put every atom within 0.07 Å of its measured place."], "notes_on_the_results": {"notes": ["Relaxed CoB: space group Pnma, 8 atoms in the primitive cell, 7.55 Å³ per atom, 7.67 g/cm³", "Neighbours: Co has 7 B at 2.06 to 2.13 Å and 8 Co (2 at 2.57, 4 at 2.58 and 2 at 2.73 Å). B has 2 B at 1.84 Å (112° apart) and 7 Co at 2.06 to 2.13 Å.", "Formation energy: −0.287 eV per atom, from ferromagnetic fcc Co (space group Fm-3m, lower in r²SCAN than its usual form) and α-rhombohedral B (space group R-3m).", "Cohesive energy: 5.75 eV per atom, from free atoms. The elements' own are Co 4.73, B 6.19. The calculated values leave out spin–orbit coupling, which lowers the cohesive energy of this crystal by 0.05 eV per atom, to 5.70. That estimate has only the changes in the elements' own cohesive energies.", "Magnetism: no moments. No lower state came from starting with parallel or opposed spins.", "Band gap (r²SCAN): none, as the valence and conduction bands overlap, by at least 0.11 eV. The density of states at the Fermi level, averaged over about 0.1 eV, is 0.11 per eV per atom."]}, "run_times": {"this_calculation": ["r²SCAN single point, 9 runs (8 atoms): from 7 s (504 k-points, light settings) to 17 s (504 k-points, spin-polarised, light settings) on 4 vCPUs (AMD EPYC), summing to 99 s.", "r²SCAN single point, 2 runs (16 atoms, 288 k-points, spin-polarised, light settings): 7 to 12 s each on 16 vCPUs (AMD EPYC).", "r²SCAN relaxation (8 atoms, 600 k-points, 12 steps): 10 s on 16 vCPUs (AMD EPYC).", "r²SCAN single point with band energies, 2 runs (8 atoms, 756 k-points): 8 s (bands at 550 k-points) and 14 s (bands at 1,797 k-points) on 16 vCPUs (AMD EPYC).", "r²SCAN single point with band energies (8 atoms, 756 k-points, bands at 14 k-points): 8 s on 4 vCPUs (AMD EPYC).", "Together these used 21 vCPU-minutes."]}}